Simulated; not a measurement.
{"formula": "ScCo2", "space_group": "Fd-3m", "property": "surface energy and work function", "of": {"face": "(1 0 0)", "terminations": ["Sc, with 2 Co at 0.86 Å beneath it as cut", "2 Co, with Sc at 0.86 Å beneath it as cut"]}, "method": {"name": "r²SCAN on a slab", "program": "dft", "known_error": "In our r²SCAN tests on four faces of Fe and Ni, work functions were 0.25 to 1.0 eV too low, and Fe's mean surface energy matched measurement; other magnets' are untested."}, "notes": ["The slab was started in the crystal's magnetic order, and no other was tried at the face.", "The surface stress is rough: in our test on one face of a metal, it went from 0.8 to 1.9 N/m with the mesh and the thickness.", "The moments are sizes, for each element's outermost atoms, however deep those lie. Each is within a sphere whose radius is about 0.4 of its atom's shortest bond, so a change in that bond at the face changes the value by that alone.", "The cut breaks 42.0 Sc–Co (2.86 Å), 16.8 Co–Co (2.44 Å) and 8.4 Sc–Sc (2.99 Å) bonds per nm², for the two new faces together.", "The slab's two sides differ, so its energy and stress are their means, and any pair of numbers is in the order of the terminations.", "The slab is bare and stoichiometric. A learned potential (PET-OMat) chose its cut and starting positions, from which r²SCAN relaxed it, with its middle held. A reconstruction may have been missed, and no other thickness was tried.", "The remaining notes are on the crystal's structure and ground state.", "r²SCAN can give a metal moments that are too large, or that the real one lacks, and can choose the wrong order."], "values": {"mean_surface_energy_J_per_m2": 2.19, "work_function_eV": [3.17, 4.07], "mean_tensile_surface_stress_averaged_over_directions_N_per_m": 2.2, "outer_atoms_move_out_from_slab_middle_A": [{"Sc": 0.01}, {"Co": -0.18}], "moment_within_spheres_of_topmost_atoms_μB": [{"Sc": 0.47, "Co": 1.73}, {"Sc": 0.4, "Co": 1.73}], "their_moment_within_spheres_in_the_crystal_μB": [{"Sc": 0.43, "Co": 1.53}, {"Sc": 0.43, "Co": 1.53}]}, "structure": {"origin_choice": 2, "cell": {"a": 6.897}, "sites": [["Sc", "8a", 0.125, 0.125, 0.125], ["Co", "16d", 0.5, 0.5, 0.5]], "relaxed_in": "r²SCAN", "starting_structure": "a measured one from the Crystallography Open Database", "slab": {"atoms": 18, "thickness_A": 10.3, "surface_cell": {"a": 4.88, "b": 4.88, "gamma": 90.0}}}, "ground_state": {"method": "r²SCAN", "program": "dft", "energy_above_hull_meV_per_atom": 0, "magnetic_order": "ferromagnetic"}, "notes_on_the_results": {"notes": ["Another cut of this face gives 2.12 J/m².", "Another cut of this face gives 2.19 J/m²."]}, "run_times": {"this_property": ["The learned potential PET-OMat, first guess at the structure, which DFT may not use (6 atoms): 7 s on 4 vCPUs (Intel Xeon).", "The learned potential PET-OMat, screening and relaxations of candidate slabs, 3 runs (at most 96 atoms): from 32 s (1 face) to 98 s (7 faces) on 16 vCPUs (Intel Xeon), summing to 3.0 min.", "r²SCAN relaxation in a fixed cell (18 atoms, 64 k-points, spin-polarised, cell with vacuum, 4 steps): 3.1 min on 4 vCPUs (Intel Xeon Platinum 8488C).", "r²SCAN relaxation in a fixed cell, 6 runs (spin-polarised, cell with vacuum): from 66 s (18 atoms, 64 k-points, 5 steps) to 10 min (60 atoms, 24 k-points, 6 steps) on 16 vCPUs, summing to 25 min.", "r²SCAN relaxation in a fixed cell (30 atoms, 48 k-points, spin-polarised, cell with vacuum, 6 steps): 8 s on one H100 GPU.", "r²SCAN single point, 4 runs (spin-polarised): from 87 s (18 atoms, 144 k-points, cell with vacuum) to 9.1 min (6 atoms, 2,592 k-points) on 4 vCPUs, summing to 14 min.", "r²SCAN single point, 10 runs (spin-polarised): from 39 s (12 atoms, 1,216 k-points) to 10 min (60 atoms, 48 k-points, cell with vacuum) on 16 vCPUs, summing to 30 min.", "r²SCAN single point (30 atoms, 96 k-points, spin-polarised, cell with vacuum): 7 s on one H100 GPU.", "Together these used 17 vCPU-hours and 15 s of an H100.", "These runs were for 8 cuts of its faces together."]}}